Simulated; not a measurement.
{"formula": "La3Cu4P4", "space_group": "Immm", "property": "electric field gradients and quadrupole couplings", "method": {"name": "r²SCAN", "program": "dft", "known_error": "In our tests on 74 crystals, 83 quadrupole couplings of various elements lay typically 10% from the measured ones, and within 25% four times in five, though small ones can be far off."}, "notes": ["The gradients are for atoms at rest. Vzz is the tensor's principal value of largest size. A coupling is the size of eQVzz/h, for the isotope's tabulated quadrupole moment Q (Stone, IAEA, INDC(NDS)-0833, 2021). A site's number counts its element's sites in the structure's order."], "caution": "Some of these results are doubtful; see the notes after them.", "structure": {"cell": {"a": 4.056, "b": 4.199, "c": 23.586}, "sites": [["La", "2a", 0, 0, 0], ["La", "4j", 0.5, 0, 0.1479], ["Cu", "4i", 0, 0, 0.2501], ["Cu", "4j", 0.5, 0, 0.4037], ["P", "4i", 0, 0, 0.4503], ["P", "4j", 0.5, 0, 0.3055]], "relaxed_in": "r²SCAN", "starting_structure": "a calculated one from the Open Quantum Materials Database"}, "values": {"sites": {"La1": {"Vzz_1e21_V_per_m2": 2.85, "asymmetry": 0.62, "isotope": "139La", "quadrupole_coupling_size_MHz": 14.2, "highest_NQR_line_MHz": 2.92}, "La2": {"Vzz_1e21_V_per_m2": -3.08, "asymmetry": 0.74, "isotope": "139La", "quadrupole_coupling_size_MHz": 15.3, "highest_NQR_line_MHz": 3.1}, "Cu1": {"Vzz_1e21_V_per_m2": 0.93, "asymmetry": 0.03, "Vzz_axis": "along b", "isotope": "63Cu", "quadrupole_coupling_size_MHz": 4.95, "highest_NQR_line_MHz": 2.48}, "Cu2": {"Vzz_1e21_V_per_m2": 1.05, "asymmetry": 0.46, "Vzz_axis": "along b", "isotope": "63Cu", "quadrupole_coupling_size_MHz": 5.59, "highest_NQR_line_MHz": 2.89}, "P1": {"Vzz_1e21_V_per_m2": 8.65, "asymmetry": 0.44}, "P2": {"Vzz_1e21_V_per_m2": 2.8, "asymmetry": 0.45}}}, "ground_state": {"method": "r²SCAN", "program": "dft", "energy_above_hull_meV_per_atom": 77, "magnetic_order": "none"}, "notes_on_the_results": {"notes": ["At Cu2, a coarser mesh of k-points changes the gradient by 13%.", "By Löwdin's projections, Cu1's d orbitals hold 9.72 electrons, and dxy + dx²−y² − (dxz + dyz)/2 − dz² is −0.01, with z along the axis of Vzz; Cu2's d orbitals hold 9.68 electrons, and dxy + dx²−y² − (dxz + dyz)/2 − dz² is −0.05, with z along the axis of Vzz. These counts move charge from anions to cations, so they compare only between sites with like neighbours, and to about 0.03 electron. A positive imbalance makes Vzz more positive, but uneven p orbitals, which aren't counted, often outweigh it.", "At La1, La2, P1 and P2, a coarser mesh of k-points may change the gradient by up to a quarter, or by 0.04 × 10²¹ V/m² where it is small.", "The remaining notes are on the crystal's structure and ground state.", "Started from a learned potential's guess instead, DFT relaxes the crystal into another form, with space group Immm and 18.94 Å³ per atom, which is 23 meV per atom lower, and which the energy above the hull doesn't count."]}, "run_times": {"this_property": ["r²SCAN single point with electric field gradients (11 atoms, 960 k-points): 19 s on 16 vCPUs (AMD EPYC).", "r²SCAN single point with electric field gradients (11 atoms, 480 k-points): 34 s on 4 vCPUs (AMD EPYC).", "r²SCAN single point (11 atoms, 480 k-points): 51 s on 4 vCPUs (AMD EPYC).", "Together these used 11 vCPU-minutes."]}}